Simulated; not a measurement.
{"formula": "Ba2Cu3F10", "space_group": "C2/m", "property": "band gap", "method": {"name": "HSE06, without phonons or spin–orbit coupling", "program": "dft", "known_error": "In our tests on 44 magnetic insulators of 3d metals, HSE06 missed the measured gap, mostly an edge of absorption, by 0.7 eV on average, and was usually too wide."}, "notes": ["The least direct gap is taken within one spin.", "Excitations within a partly filled d shell can absorb light far below this gap.", "Coordinates of k are in the reciprocal axes of the conventional cell.", "The remaining notes are on the crystal's structure and ground state.", "r²SCAN can choose the wrong magnetic order, or give one to a crystal that really has none."], "caution": "The crystal's structure or ground state is in some doubt; see the notes after the results.", "values": {"band_gap_eV": 3.55, "gap_type": "indirect", "valence_top_at": "zone-boundary point k = (1, 0, −0.5)", "conduction_bottom_at": "zone-boundary point k = (0.5, 0.5, −0.5)", "least_direct_gap_eV": 3.61, "least_direct_gap_at": "zone-boundary point k = (1, 0, 0)", "sizes_of_the_largest_moments_within_atomic_spheres_μB": {"Cu": 0.84}}, "structure": {"cell": {"a": 18.063, "b": 6.003, "c": 8.037, "beta": 110.85}, "sites": [["Ba", "4i", 0.1143, 0, 0.7315], ["Ba", "4i", 0.2113, 0, 0.3045], ["Cu", "4g", 0, 0.2438, 0], ["Cu", "4i", 0.3241, 0, 0.9821], ["Cu", "4i", 0.425, 0, 0.5401], ["F", "4e", 0.25, 0.25, 0], ["F", "4h", 0, 0.2826, 0.5], ["F", "4i", 0.0214, 0, 0.1975], ["F", "4i", 0.2702, 0, 0.7328], ["F", "4i", 0.364, 0, 0.2323], ["F", "4i", 0.4784, 0, 0.8166], ["F", "8j", 0.1081, 0.2285, 0.0271], ["F", "8j", 0.1524, 0.269, 0.4912]], "relaxed_in": "r²SCAN", "starting_structure": "a calculated one from the Alexandria database"}, "ground_state": {"method": "r²SCAN", "program": "dft", "energy_above_hull_meV_per_atom": 22, "band_gap_eV": 0.11, "magnetic_order": "ferromagnetic", "kind_of_order_is_decided_in_this_method": false}, "notes_on_the_results": {"notes": ["Both edges belong to the minority spin.", "The remaining notes are on the crystal's structure and ground state.", "The magnetic order is undecided, since the lowest states are too close to rank with confidence."]}, "run_times": {"this_property": ["HSE06 single point with band energies (30 atoms, 16 k-points, bands at 3 k-points, spin-polarised): 79 s on 16 vCPUs (AMD EPYC)."]}}